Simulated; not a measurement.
{"formula": "ZrFeSi", "space_group": "P4/nmm", "property": "electric field gradients and quadrupole couplings", "method": {"name": "r²SCAN", "program": "dft", "known_error": "In our tests on 74 crystals, none a known magnet or with a U, 83 quadrupole couplings lay typically 10% from the measured ones, but small ones can be far off, and in four salts with nearly degenerate d orbitals Fe's Mössbauer splittings were mostly 1.6 to 3 times too large."}, "notes": ["The gradients are for atoms at rest. Vzz is the tensor's principal value of largest size. A coupling is the size of eQVzz/h, for the isotope's tabulated quadrupole moment Q (Stone, IAEA, INDC(NDS)-0833, 2021).", "The gradients are those of the magnetic state, whose order, uneven filling of the orbitals or slight distortion can give a site a gradient or an asymmetry that the structure's symmetry forbids. Where it makes a site's atoms differ, the largest is given. An NQR line leaves out the hyperfine field of that order, which would split it.", "The remaining notes are on the crystal's structure and ground state.", "r²SCAN puts the magnetic metals Cr, Fe and Co too low in energy beside many of their compounds, so one that has been made can seem unstable, most of all where that element is among its competing phases.", "r²SCAN can give a metal moments that are too large, or that the real one lacks, and can choose the wrong order."], "caution": "Some of these results are doubtful; see the notes after them.", "structure": {"origin_choice": 2, "cell": {"a": 3.706, "c": 6.827}, "sites": [["Zr", "2c", 0.25, 0.25, 0.3485], ["Fe", "2a", 0.75, 0.25, 0], ["Si", "2c", 0.25, 0.25, 0.7639]], "relaxed_in": "r²SCAN", "starting_structure": "a calculated one from the Alexandria database"}, "values": {"sites": {"Zr": {"Vzz_1e21_V_per_m2": -1.21, "asymmetry": 0.0, "Vzz_axis": "along c (towards a neighbouring Si)", "isotope": "91Zr", "quadrupole_coupling_size_MHz": 5.15, "highest_NQR_line_MHz": 1.55}, "Fe": {"Vzz_1e21_V_per_m2": -0.38, "asymmetry": 0.0}, "Si": {"Vzz_1e21_V_per_m2": 0.23, "asymmetry": 0.0}}}, "ground_state": {"method": "r²SCAN", "program": "dft", "energy_above_hull_meV_per_atom": 5, "magnetic_order": "ferromagnetic"}, "notes_on_the_results": {"notes": ["At Fe and Si, a coarser mesh of k-points may change the gradient by up to a quarter, or by 0.04 × 10²¹ V/m² where it is small.", "The remaining notes are on the crystal's structure and ground state.", "The crystal lies 5 meV per atom above another structure of this formula, one from the Materials Project in space group Pnma."]}, "run_times": {"this_property": ["r²SCAN single point with electric field gradients, 2 runs (6 atoms, spin-polarised): 18 s (1,960 k-points) and 31 s (4,096 k-points) on 16 vCPUs (AMD EPYC)."]}}